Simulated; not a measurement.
{"formula": "CoPd5As", "space_group": "P4/mmm", "property": "orbital make-up of the electronic states", "method": {"name": "r²SCAN, with Löwdin's projections of the states", "program": "our DFT code", "known_error": "In our tests on 61 crystals, our DFT code and VASP agreed within 0.05 eV on a centre and 1 point on a share nine times in ten, but another choice of orbitals often changes a share by 10 to 60% of itself, and typically moves a centre by 0.1 eV, or by 0.3 for an early metal's d and 0.7 for a metal's p."}, "notes": ["Our DFT code projects the states on free atoms' orbitals, made orthogonal by Löwdin's method, and our own script averages over energy, so counts and shares are approximate.", "A shell's centre is the mean energy of the middle 80% of its filled states, over all its element's atoms, and its marks are the means around their 10% and 90% points. Its count includes its share of the bonds, so a formally empty shell has one too.", "Energies are from the Fermi level, and states are counted down to −12 eV, or −17 for As 4s and As 4p. A shell may have gaps between its marks, so its centre is a mean and needn't be a level. Weight in a distant band can pull a mark far out, and the centre too.", "Densities of states are of both spins, and are converged to about 5%, except beside narrow peaks and in dips. Those at the Fermi level are averaged over about 0.1 eV, so beside a steep edge they take in its tail.", "The rest of the states lies in shells that aren't named, such as most elements' outer s, or in no orbital, as between the atoms. Most metals' empty p shells aren't projected on, so their neighbours' counts and shares take in part of that weight.", "The remaining notes are on the crystal's structure and ground state.", "r²SCAN puts the magnetic metals Cr, Fe and Co too low in energy beside many of their compounds, so one that has been made can seem unstable, most of all where that element is among its competing phases.", "r²SCAN can give a metal moments that are too large, or that the real one lacks, and can choose the wrong order."], "structure": {"cell": {"a": 3.939, "c": 6.891}, "sites": [["Co", "1a", 0, 0, 0], ["Pd", "1c", 0.5, 0.5, 0], ["Pd", "4i", 0, 0.5, 0.2782], ["As", "1d", 0.5, 0.5, 0.5]], "relaxed_in": "r²SCAN", "starting_structure": "a calculated one from the Alexandria database"}, "values": {"filled_shells": {"Co 3d": {"electrons_per_atom": 7.4, "centre_eV": -3.03, "lower_mark_eV": -4.8, "upper_mark_eV": -0.8}, "Pd 4d": {"electrons_per_atom": 9.3, "centre_eV": -2.94, "lower_mark_eV": -5.0, "upper_mark_eV": -1.1}, "As 4s": {"electrons_per_atom": 1.6, "centre_eV": -12.25, "lower_mark_eV": -13.0, "upper_mark_eV": -4.9}, "As 4p": {"electrons_per_atom": 3.4, "centre_eV": -4.93, "lower_mark_eV": -6.5, "upper_mark_eV": -1.1}}, "states_at_the_fermi_level_per_eV_per_atom": 0.29, "mean_states_per_eV_per_atom_in_ranges_from_the_fermi_level": {"−1.5 to 0 eV": 1.0, "−0.3 to 0 eV": 0.34, "0 to 0.3 eV": 0.27, "0 to 1.5 eV": 0.52}, "shares_at_the_fermi_level_percent": {"Pd 4d": 44, "As 4p": 16, "Co 3d": 15, "As 4s": 3, "the rest": 23}, "states_at_the_fermi_level_per_eV_per_atom_of_its_element": {"Co 3d": 0.31, "Pd 4d": 0.18, "As 4s": 0.057, "As 4p": 0.32}}, "ground_state": {"method": "r²SCAN", "program": "our DFT code", "energy_above_hull_meV_per_atom": 16, "magnetic_order": "ferromagnetic"}, "notes_on_the_results": {"notes": ["Within 1.5 eV of the Fermi level the density of states, per eV and atom and averaged over about 0.1 eV, is highest (1.83) at the lower end of that range. Within 1.5 eV of the Fermi level it is lowest (0.26) at +0.20 eV."]}, "run_times": {"this_property": ["Our DFT code, r²SCAN single point with density of states (7 atoms, 405 k-points, 2,890-point k-mesh for the density of states, spin-polarised): 27 s on 16 vCPUs (AMD EPYC)."]}}